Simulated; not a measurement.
{"formula": "AgInSe2", "space_group": "I-42d", "property": "an insulator's quasiparticle gap, as photoemission measures it", "method": {"name": "G₀W₀, starting from the crystal as relaxed in r²SCAN+rVV10", "program": "dft", "settings": {"start": "r²SCAN"}, "as_run": ["G₀W₀ from r²SCAN, by the DFT code, on the structure that r²SCAN+rVV10 relaxed in the DFT code, with the screening's full dependence on frequency and without spin–orbit coupling or phonons."], "by_quantity": ["band gap, least direct gap: G₀W₀ from r²SCAN"], "in_general": "One step of many-body perturbation theory corrects a starting functional's band edges for screened exchange and correlation. Excitons, phonons and spin–orbit coupling, which usually lower absorption edges, are left out. Started from r²SCAN it averaged 0.1 eV above 24 simple solids' measured gaps, and started from HSE06 0.3, scattering by 0.2. Those tests extrapolated the basis, where this calculation takes the DFT code's correction for it, and their errors needn't hold where compact d or f levels form a band edge. The DFT code calculates the quasiparticle levels. Our own scripts extrapolate them in k-points, apply the DFT code's correction for the incomplete basis, interpolate the corrections onto the crystal's denser bands, and for heavy atoms may estimate spin–orbit coupling from its effect in r²SCAN."}, "notes": ["G₀W₀ from r²SCAN, by the DFT code, on the structure that r²SCAN+rVV10 relaxed in the DFT code, with the screening's full dependence on frequency and without spin–orbit coupling or phonons."], "caution": "Some of these results are doubtful; see the notes after them.", "structure": {"cell": {"a": 6.124, "c": 11.774}, "sites": [["Ag", "4a", 0, 0, 0], ["In", "4b", 0, 0, 0.5], ["Se", "8d", 0.2556, 0.25, 0.125]], "relaxed_in": "r²SCAN+rVV10", "starting_structure": "a measured one from the Crystallography Open Database"}, "values": {"band_gap_by_G₀W₀_from_r²SCAN_in_eV": 1.09, "least_direct_gap_by_G₀W₀_from_r²SCAN_in_eV": 1.09, "excess_of_the_least_direct_gap_over_the_band_gap_by_G₀W₀_from_r²SCAN_in_eV": 0}, "notes_on_the_results": {"notes": ["Band gap by G₀W₀: 1.09 eV, direct, at Γ.", "In r²SCAN without rVV10, G₀W₀'s two edge states lie 0.40 eV apart. With bare exact exchange in place of r²SCAN's exchange and correlation they would lie 6.2 eV apart, so screening takes back 5.1 eV. The quasiparticles' weights Z are 0.73 at the top and 0.76 at the bottom.", "Convergence: 128 k-points, with the screening and the empty bands cut off at 100 eV, give an unconverged 0.74 eV between the final edge states. Extrapolating the mesh, from 64 and 128 points, changes that by +0.07 eV. The DFT code's own correction for the incomplete basis, taken from two further runs on that finer mesh, one without it and one with it and with the program's own choice of bands and screening cutoff, changes those states' separation by +0.28 eV. The numerical error is about ±0.26 eV, mostly from the basis. That error's share from the basis isn't measured for this crystal, but is taken as 40% of the correction, and at least 0.25 eV.", "The compact d levels of Ag converge very slowly with the basis in GW, so where they form a band edge, the gap rests on the DFT code's correction for that basis, and may be off by a few tenths of an eV. Spin–orbit coupling narrows r²SCAN's gap by 0.04 eV, and with its effect on each edge G₀W₀ would give about 1.05 eV."], "on_the_method": {"caveats": ["The compact d levels of Ag converge very slowly with the basis in GW, so where they form a band edge, the gap rests on the DFT code's correction for that basis, and may be off by a few tenths of an eV.", "The numerical error is about ±0.26 eV, mostly from the basis. That error's share from the basis isn't measured for this crystal, but is taken as 40% of the correction, and at least 0.25 eV."], "uncertainty_of_the_calculation": {"band gap": "0.26 eV"}}}, "run_times": {"this_calculation": ["G₀W₀@r²SCAN quasiparticle energies with their ground state (8 atoms, 32 k-points, 565 bands, 100 eV screening cutoff): 9.0 min on 4 vCPUs (Intel Xeon).", "G₀W₀@r²SCAN quasiparticle energies with their ground state (8 atoms, 4×4×4 k-mesh, 565 bands, 100 eV screening cutoff): 5.1 min on 16 vCPUs (AMD EPYC).", "G₀W₀@r²SCAN quasiparticle energies with their ground state (8 atoms, 128 k-points, 565 bands, 100 eV screening cutoff): 28 min on 60 vCPUs (AMD EPYC).", "r²SCAN+rVV10 single point with band energies, 3 runs (8 atoms, 5×5×5 k-mesh): from 26 s (bands at 9 k-points) to 29 s (bands at 1 k-point) on 4 vCPUs (Intel Xeon), summing to 84 s.", "G₀W₀@r²SCAN quasiparticle energies without the basis correction, with their ground state (8 atoms, 128 k-points, 565 bands, 100 eV screening cutoff): 61 s on 16 vCPUs (Intel Xeon).", "G₀W₀@r²SCAN quasiparticle energies with the basis correction, with their ground state (8 atoms, 128 k-points, 354 bands, 100 eV screening cutoff): 67 s on 16 vCPUs (Intel Xeon).", "r²SCAN single point, 2 runs (8 atoms): 12 s (75 k-points) and 18 s (200 k-points) on 4 vCPUs (AMD EPYC).", "r²SCAN single point with band energies, 3 runs (8 atoms, 5×5×5 k-mesh): from 8 s (bands at 3 k-points) to 47 s (bands at 70 k-points) on 4 vCPUs, summing to 69 s.", "r²SCAN+SOC single point with band energies (8 atoms, 75 k-points, with a search for the band edges over many further k-points): 54 s on 16 vCPUs (AMD EPYC).", "Together these used 31 vCPU-hours."]}}